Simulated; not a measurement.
{"formula": "Ba2MgWO6", "space_group": "Fm-3m", "property": "point defect", "of": {"defect": "W vacancy"}, "method": {"name": "r²SCAN supercell at one k-point, searched from several starting structures in PBEsol, relaxed in VASP, given its energies by single points in our DFT code, corrected for its size, and set against HSE06's band edges", "program": "VASP 6.6.1 for the supercells' structures, with our DFT code for their energies, our DFT code for the band edges and the permittivity, our DFT code for the search for higher spins, and pydefect 0.10.1 for the correction", "known_error": "This sort of defect wasn't checked systematically, but donors' levels deeper than 0.1 eV were 0.4 eV from measured ones on average, and anion vacancies' 0.6 eV, and localised holes were up to 0.8 eV too deep; formation energies were 0.5 eV off for Schottky and Frenkel pairs, nearly all in halides, and a like calculation of neutral oxygen vacancies was 0.8 eV off. All those tests but the oxygen vacancies' had VASP's energies for the supercells, and not our DFT code's. For those energies the cells weren't relaxed again in our DFT code, which would usually change the energies only slightly."}, "notes": ["The remaining notes are on the crystal's structure and ground state.", "In a wide-gap oxide of Ti, V, Nb, Ta, Mo or W, the gap in r²SCAN is typically 0 to 15% below the measured edge of absorption, by our tests."], "caution": "Some of these results are doubtful; see the notes after them.", "structure": {"cell": {"a": 8.113}, "sites": [["Ba", "8c", 0.25, 0.25, 0.25], ["Mg", "4a", 0, 0, 0], ["W", "4b", 0.5, 0.5, 0.5], ["O", "24e", 0.262, 0, 0]], "relaxed_in": "r²SCAN", "starting_structure": "a measured one from the Crystallography Open Database"}, "values": {"host_band_gap_eV": 4.32, "stable_charges": null, "transition_levels": [{"charges": "+4/+3", "above_valence_band_eV": null, "below_conduction_band_eV": null}, {"charges": "+3/+2", "above_valence_band_eV": 1.63, "below_conduction_band_eV": 2.69}, {"charges": "+2/+1", "above_valence_band_eV": 1.67, "below_conduction_band_eV": 2.65}, {"charges": "+1/0", "above_valence_band_eV": null, "below_conduction_band_eV": null}, {"charges": "0/-1", "above_valence_band_eV": null, "below_conduction_band_eV": null}, {"charges": "-1/-2", "above_valence_band_eV": null, "below_conduction_band_eV": null}, {"charges": "-2/-5", "above_valence_band_eV": null, "below_conduction_band_eV": null}, {"charges": "-5/-6", "above_valence_band_eV": 2.87, "below_conduction_band_eV": 1.45, "kind": "hole localised at the defect"}], "formation_energy_with_fermi_level_at_valence_band_top_eV": {"+4": null, "+3": 1.48, "+2": 3.11, "+1": 4.78, "0": null, "-1": 8.74, "-2": null, "-3": null, "-5": null, "-6": null}, "formation_energy_with_fermi_level_in_mid_gap_eV": null, "growth_for_these_energies": {"favours_the_defect": "most", "chemical_potentials_from_elements_at_0_K_eV": {"W": -9.81}, "in_equilibrium_with": ["O₂ gas at 1000 K and 1 bar", "solid MgO from the Materials Project", "solid BaO from the Materials Project"]}, "opposite_growth": {"chemical_potentials_from_elements_at_0_K_eV": {"W": 0.0}, "in_equilibrium_with": ["elemental W"], "adds_to_formation_energy_eV": 9.81}, "unpaired_electrons": {"+4": 0, "+3": 1, "+2": 2, "+1": 1, "0": 0, "-1": 1, "-2": null, "-5": null, "-6": null}}, "ground_state": {"method": "r²SCAN", "program": "our DFT code", "energy_above_hull_meV_per_atom": 0, "magnetic_order": "none"}, "notes_on_the_results": {"notes": ["Charges from +4 to −6 were calculated, in a supercell of 60 atoms whose images lie 9.9 Å apart. There, at one mean-value k-point, away from Γ, VASP relaxed 79 defect structures with PBEsol, and then, with r²SCAN, the best at each charge that the defect held. A relaxation stops, often at its first step in the second functional, once it is predicted to gain under 4 meV more in the first or 8 meV in the second, and that gain is counted. One that runs out of steps may have up to 50 meV left. The size correction (after Kumagai and Oba) uses a static permittivity of 21.", "Aligned by the mean electrostatic potential, HSE06's valence-band top lies 0.75 eV below r²SCAN's, and its conduction-band bottom 0.36 eV above r²SCAN's, whose gap is 3.21 eV with the supercell's settings. These values leave out spin–orbit coupling, which narrows the ground state's gap by 0.03 eV. Unless it is said below, a deep level stays put while those edges move, so its depth changes by that edge's shift.", "The formation energies and levels are from single points in our DFT code with r²SCAN, at the same k-point, on the structures that VASP relaxed: the perfect cell's and the defect's at charges of +4, +3, +2, +1, 0, −1, −2, −3, −4, −5 and −6, and also as the trapped hole distorts it. The elements' energies are our DFT code's too, as the chemical potentials are. The structures, the spins, the orbitals that decide which states count and the relaxation that follows a capture are VASP's. So are r²SCAN's own gap and band edges above, and the energy by which the perfect crystal traps a carrier, which therefore compares only roughly with the energies here.", "At the level (−5/−6) the hole is localised on a single O (one with 4 Ba and 1 Mg neighbours). Its energy is taken from the orbital that it empties, in the distorted cell with that orbital filled, since r²SCAN would spread it out, and moves with the valence-band top from r²SCAN to HSE06.", "At a charge of −6, its 6 nearest O (at first 1.93 Å away) move about 0.3 Å outwards. At a charge of −2, one O atom nearby moves 1.6 Å towards the site, and then has 2 O at 1.48 Å. At a charge of −1, with one unpaired electron and 67% of the atoms' spin on three O, one O atom nearby moves 1.6 Å towards the site, and then has 2 O at 1.45 Å. At a charge of +1, with one unpaired electron and 65% of the atoms' spin on two O, one O atom nearby moves 1.5 Å, and then has 2 O at 1.46 Å, while one other O atom moves 1.4 Å, and 5 atoms have between them formed 3 O–O bonds of 1.41 to 1.46 Å. At a charge of +2, with two unpaired electrons and 78% of the atoms' spin on three O, one O atom nearby moves 1.6 Å, and then has 1 O at 1.36 Å, while one other O atom moves 1.6 Å towards the site, and 5 atoms have between them formed 3 O–O bonds of 1.36 to 1.46 Å. At a charge of −5 the defect has the localised hole. 65% of its orbital is on one O, with 10% on another O nearby. The first O's bond to Mg, of 1.91 Å, lengthens by 0.08 Å, and its 4 bonds to Ba, of 2.59 to 2.64 Å, lengthen by between 0.05 and 0.12 Å.", "Where a closed shell's last filled and first empty orbitals lay close in energy and were at least partly localised, our DFT code relaxed it in r²SCAN both without spin and as a triplet. For the charge of +2, where they lay 0.21 eV apart, the triplet was then relaxed in VASP too, and there it lies 0.57 eV lower than the closed shell, and so takes its place. No state with opposed spins and no net moment was sought.", "At a charge of −4 or above, the vacancy's holes can bond the anions around it in many ways. So further starting structures brought those anions together, or moved one towards the empty site. The most promising new structures, if any, were also relaxed in r²SCAN, and count where it finds them clearly lower. A still lower one isn't ruled out. At a charge of −6 the correction for the cell's size is 5.8 eV. It takes the charge as a point, and hasn't been tested here at so high a charge, so what rests on that state is less sure than usual.", "This method gives each carrier all of its band edge's move from r²SCAN to HSE06, or none of it, though a carrier may really take a part. Carriers that several atoms near the defect share are given none, which may leave the calculated state too low at a charge of +4, +3, +2, −1 and −4. So the energy at a charge of +4 or −4 turns on that, and isn't settled. That leaves the list of stable charges and the levels (+4/+3), (+1/−1) and (−1/−2) unsettled.", "The closed shell at a charge of 0 came out unstable beside a stable open one, from whose structure it wasn't started. So a lower form or spin of it may have been missed, and its energy and levels aren't settled. That charge may be the lowest in mid-gap, so the energy there isn't settled. With the Fermi level at the conduction-band bottom, Mg on W's site and a distant vacancy of Mg together seem to cost less, so there this vacancy may turn into such a pair. By this method a hole also traps itself in the perfect crystal, by 0.46 eV, so no more than the rest of its depth binds it to the defect.", "O₂ is taken as no richer than at 1000 K and 1 bar, and all else is at 0 K. With the Fermi level near enough to the conduction-band bottom its energy is below zero, so it would form until it had pushed the Fermi level back.", "The size correction reaches 5.8 eV, so the energy at a charge of −3 and −6 is less sure. By this method, the last hole at a charge of +4 is bound hardly more deeply, if at all, than one that traps itself in the perfect crystal, which gains 0.46 eV with its self-interaction avoided. So it may belong or pass to the host, and that charge may not be stable. The charge +2 is stable by only 0.02 eV, which is within this method's error, so it may not be stable at all. Its structure at a charge of +4, +3 and 0 isn't described here, and may differ by bonds that are broken or made. Each charge's spin was chosen at a k-point that splits degenerate levels, and in PBEsol unless another came close there or a triplet was run as above, so a higher one may be the true one. Only the nearest neighbours are listed, so longer bonds may be left out. In such a compound of W, HSE06's gap may be too wide as well as too narrow, and the levels' depths err with it. The edges' error also passes into the formation energies of charged states, and of those with a shallow or localised carrier.", "Separate calculations, on this crystal or similar ones, suggest that, at a charge of −2, −3, −4, −5 or −6, the vacancy may have a lower structure than this search found, in which an atom of another element has left its own site for the empty one. So the values that this is estimated to change most aren't given, and others may be off by some tenths of an eV. The other values and notes are for the structures that were found, which may persist behind a barrier that wasn't calculated.", "At some charges this defect may be lower with a carrier that traps itself beside it, since such a trap wasn't sought at every charge. So the values that this is likeliest to change aren't given, and the others are for the structures that were found."]}, "run_times": {"this_property": ["Our DFT code, HSE06 single point (10 atoms, 4×4×4 k-mesh): 11 s on 16 vCPUs (AMD EPYC).", "Our DFT code, r²SCAN single point with band energies, 2 runs (10 atoms, 5×5×5 k-mesh): 5 s (bands at 16 k-points) and 7 s (bands at 4 k-points) on 4 vCPUs (Intel Xeon).", "Our DFT code, r²SCAN DFPT Γ-point phonons, permittivity and Born charges with their ground state (10 atoms, 4×4×4 k-mesh, further k-points of its own for the field's response): 27 s on 4 vCPUs (AMD EPYC).", "pydefect, finite-size charge corrections, 101 runs: 2 to 3 s each on 4 vCPUs, summing to 4.0 min.", "Our DFT code, r²SCAN relaxation of a supercell's atoms, to compare its spins, 2 runs (59 atoms, 1 k-point): 42 s (3 steps) and 2.0 min (spin-polarised, 5 steps) on 4 vCPUs (Intel Xeon).", "Our DFT code, r²SCAN single point, 13 runs (1 k-point): from 15 s (60 atoms) to 86 s (59 atoms, spin-polarised, charged cell) on 4 vCPUs (Intel Xeon), summing to 11 min.", "Its runs, timed or not, include those on the perfect crystal, and any on an element, but not those behind its hull of competing phases."]}}